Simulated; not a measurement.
{"formula": "BaCuCrTe3", "space_group": "P2_1/m", "property": "band gap and magnetic moments under pressure", "method": {"name": "r²SCAN+rVV10, from cells of slightly less and more volume with the shape and atoms relaxed, at 0 K", "program": "dft", "known_error": "In our tests of r²SCAN on nine mostly stiff crystals without moments, the gap's dE/d ln V was on average 1.0 eV from the measured one and its dE/dP 7 meV per GPa, though a soft crystal's error per GPa can be many times that, and those tests say nothing of a magnet's slopes."}, "notes": ["The remaining notes are on the crystal's structure and ground state.", "The ground state's band edges weren't searched for again with spin–orbit coupling, so its gap with that may be too wide. The ground state's two gaps alone don't show whether spin–orbit coupling has inverted the bands.", "r²SCAN+rVV10 can choose the wrong magnetic order, or give one to a crystal that really has none."], "caution": "Some of these results are doubtful; see the notes after them.", "structure": {"cell": {"a": 8.622, "b": 4.24, "c": 9.61, "beta": 105.93}, "sites": [["Ba", "2e", 0.1991, 0.25, 0.2606], ["Cu", "2e", 0.0665, 0.25, 0.5759], ["Cr", "2e", 0.6689, 0.25, 0.1496], ["Te", "2e", 0.1242, 0.25, 0.8657], ["Te", "2e", 0.5417, 0.25, 0.8551], ["Te", "2e", 0.7553, 0.25, 0.449]], "relaxed_in": "r²SCAN+rVV10", "starting_structure": "a calculated one from the Alexandria database"}, "values": {"gap_slope_with_pressure_meV_per_GPa": 15.3, "gap_slope_with_log_volume_eV": -0.61, "least_direct_gap_slope_with_log_volume_eV": -0.61, "log_moment_slope_with_log_volume": 0.46, "hydrostatic_bulk_modulus_GPa": 39.7}, "ground_state": {"method": "r²SCAN+rVV10", "program": "dft", "energy_above_hull_meV_per_atom": 42, "band_gap_eV": 0.18, "band_gap_with_spin_orbit_eV": 0.1, "magnetic_order": "antiferromagnetic", "kind_of_order_is_decided_in_this_method": false}, "notes_on_the_results": {"notes": ["With 1% less and more volume (steps of 0.01 in ln V), and the shape and atoms relaxed, in the same magnetic order, the pressure changes by +0.40 and −0.39 GPa, which is a bulk modulus of 39.7 GPa. Each 1% of volume changes a by 0.69%, b by 0.17% and c by 0.14%, and the angles too.", "The r²SCAN+rVV10 gap changes by +6 meV when squeezed and by −6 meV when stretched, so dE/d ln V is −0.61 eV and dE/dP is 15.3 meV per GPa.", "The gap stays direct, so the least direct gap has nearly the same slope.", "The integral of the spin density's size, which is 0.68 μB per atom, changes by −0.45% when squeezed and by +0.46% when stretched, so d ln m/d ln V is 0.46.", "A slope of under 1 eV in the volume is within the method's error, so even its sign is unsure.", "Spin–orbit coupling may invert the bands, and these values, which leave it out, could then be far off.", "The remaining notes are on the crystal's structure and ground state.", "The magnetic order is undecided, since the lowest states are too close to rank with confidence.", "Calculated moments can open a gap as narrow as this crystal's in one that is really a metal, as r²SCAN's do in TaSe₂, though a real gap may also be wider."]}, "run_times": {"this_property": ["r²SCAN+rVV10 relaxation in a fixed cell, 9 runs (24 atoms, 60 k-points, spin-polarised): from 36 s (1 step) to 86 s (5 steps) on 16 vCPUs, summing to 9.5 min.", "r²SCAN+rVV10 single point with band energies, 3 runs (24 atoms, 60 k-points, spin-polarised): from 64 s to 89 s (both of those: bands at 70 k-points) on 16 vCPUs (AMD EPYC), summing to 3.9 min.", "Together these used 3.6 vCPU-hours."]}}